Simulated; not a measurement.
{"series": "Ions by the loss of Me from GeMe3X, in the gas", "what_changes": "the ligand X", "about": "These values are gathered from the members' own records, and the series may have further members that aren't given here. A pair of members is compared in the methods that have both. The methods disagree on it if two put it in opposite orders, each by more than any stated margin, and it's otherwise too close to tell if one is within that margin. Signs are counted likewise. A percentage is null where the mean size is within the margin. Agreement between methods doesn't show that they're right.", "quantities": [{"quantity": "the threshold at 0 K of dissociative attachment, with the electron on what is lost, in eV", "methods_and_checks": ["A threshold is the least energy that an electron has to bring for the parts at rest, with no barrier or resonance calculated, and a negative one means that the step gives out energy. Single points in PySCF, in a triple-zeta basis with diffuse functions (quadruple zeta for CCSD(T)), on ωB97X-D3(BJ) structures, with a shared spin–orbit shift and, unless the value is vertical, zero-point energy. A member may never have been made. Each ion has the lowest form that any start reached. Other isomers weren't searched for, and may lie lower. Thresholds of attachment aren't checked against measurements."], "members": [{"member": "e⁻ + GeCpMe3 → GeCpMe2 + CH3⁻ (X = Cp)", "ωB97M-V": 3.36, "PBE0-D3(BJ)": 3.37, "r²SCAN-D4": 3.24, "B2GP-PLYP-D3(BJ)": 3.42}, {"member": "e⁻ + Ge(allyl)Me3 → Ge(allyl)Me2 + CH3⁻ (X = allyl, allyl)", "ωB97M-V": 3.36, "PBE0-D3(BJ)": 3.38, "r²SCAN-D4": 3.25, "B2GP-PLYP-D3(BJ)": 3.42, "CCSD(T)": 3.4}, {"member": "e⁻ + GeHMe3 → GeHMe2 + CH3⁻ (X = H)", "ωB97M-V": 3.34, "PBE0-D3(BJ)": 3.38, "r²SCAN-D4": 3.27, "B2GP-PLYP-D3(BJ)": 3.41, "CCSD(T)": 3.38}, {"member": "e⁻ + GeMe4 → GeMe3 + CH3⁻ (X = Me)", "ωB97M-V": 3.39, "PBE0-D3(BJ)": 3.42, "r²SCAN-D4": 3.3, "B2GP-PLYP-D3(BJ)": 3.45, "CCSD(T)": 3.43}, {"member": "e⁻ + GeMe3Et → GeMe2Et + CH3⁻ (X = Et)", "ωB97M-V": 3.39, "PBE0-D3(BJ)": 3.41, "r²SCAN-D4": 3.29, "B2GP-PLYP-D3(BJ)": 3.44, "CCSD(T)": 3.43}, {"member": "e⁻ + GeMe3(iPr) → GeMe2(iPr) + CH3⁻ (X = iPr, isopropyl)", "ωB97M-V": 3.39, "PBE0-D3(BJ)": 3.41, "r²SCAN-D4": 3.29, "B2GP-PLYP-D3(BJ)": 3.44, "CCSD(T)": 3.42}, {"member": "e⁻ + GeMe3(tBu) → GeMe2(tBu) + CH3⁻ (X = tBu, tert-butyl)", "ωB97M-V": 3.39, "PBE0-D3(BJ)": 3.4, "r²SCAN-D4": 3.28, "B2GP-PLYP-D3(BJ)": 3.44}, {"member": "e⁻ + GeMe3(CH2tBu) → GeMe2(CH2tBu) + CH3⁻ (X = CH2tBu, neopentyl)", "ωB97M-V": 3.34, "PBE0-D3(BJ)": 3.35, "r²SCAN-D4": 3.23, "B2GP-PLYP-D3(BJ)": 3.38}, {"member": "e⁻ + GeMe3(CH2Ph) → GeMe2(CH2Ph) + CH3⁻ (X = CH2Ph, benzyl)", "ωB97M-V": 3.37, "PBE0-D3(BJ)": 3.38, "r²SCAN-D4": 3.26, "B2GP-PLYP-D3(BJ)": 3.42}, {"member": "e⁻ + GeMe3(CF3) → GeMe2(CF3) + CH3⁻ (X = CF3, trifluoromethyl)", "ωB97M-V": 3.43, "PBE0-D3(BJ)": 3.46, "r²SCAN-D4": 3.34, "B2GP-PLYP-D3(BJ)": 3.5}, {"member": "e⁻ + GeMe3(vinyl) → GeMe2(vinyl) + CH3⁻ (X = vinyl, vinyl)", "ωB97M-V": 3.33, "PBE0-D3(BJ)": 3.34, "r²SCAN-D4": 3.21, "B2GP-PLYP-D3(BJ)": 3.39, "CCSD(T)": 3.37}, {"member": "e⁻ + GeMe3(SiH3) → GeMe2(SiH3) + CH3⁻ (X = SiH3, silyl)", "ωB97M-V": 3.24, "PBE0-D3(BJ)": 3.27, "r²SCAN-D4": 3.15, "B2GP-PLYP-D3(BJ)": 3.3, "CCSD(T)": 3.27}, {"member": "e⁻ + GeMe3(SiMe3) → GeMe2(SiMe3) + CH3⁻ (X = SiMe3, trimethylsilyl)", "ωB97M-V": 3.22, "PBE0-D3(BJ)": 3.25, "r²SCAN-D4": 3.12, "B2GP-PLYP-D3(BJ)": 3.28}, {"member": "e⁻ + GeMe3(SiCl3) → GeMe2(SiCl3) + CH3⁻ (X = SiCl3, trichlorosilyl)", "ωB97M-V": 3.29, "PBE0-D3(BJ)": 3.32, "r²SCAN-D4": 3.19, "B2GP-PLYP-D3(BJ)": 3.35}, {"member": "e⁻ + GeMe3F → GeMe2F + CH3⁻ (X = F)", "ωB97M-V": 3.41, "PBE0-D3(BJ)": 3.45, "r²SCAN-D4": 3.33, "B2GP-PLYP-D3(BJ)": 3.48, "CCSD(T)": 3.48}, {"member": "e⁻ + GeMe3Cl → GeMe2Cl + CH3⁻ (X = Cl)", "ωB97M-V": 3.35, "PBE0-D3(BJ)": 3.39, "r²SCAN-D4": 3.26, "B2GP-PLYP-D3(BJ)": 3.42, "CCSD(T)": 3.42}, {"member": "e⁻ + GeMe3Br → GeMe2Br + CH3⁻ (X = Br)", "ωB97M-V": 3.33, "PBE0-D3(BJ)": 3.36, "r²SCAN-D4": 3.23, "B2GP-PLYP-D3(BJ)": 3.39, "CCSD(T)": 3.39}, {"member": "e⁻ + GeMe3I → GeMe2I + CH3⁻ (X = I)", "ωB97M-V": 3.28, "PBE0-D3(BJ)": 3.31, "r²SCAN-D4": 3.18, "B2GP-PLYP-D3(BJ)": 3.34, "CCSD(T)": 3.33}, {"member": "e⁻ + GeMe3(NCO) → GeMe2(NCO) + CH3⁻ (X = NCO, isocyanato)", "ωB97M-V": 3.37, "PBE0-D3(BJ)": 3.4, "r²SCAN-D4": 3.26, "B2GP-PLYP-D3(BJ)": 3.43, "CCSD(T)": 3.43}, {"member": "e⁻ + GeMe3(NH2) → GeMe2(NH2) + CH3⁻ (X = NH2, amido)", "ωB97M-V": 3.27, "PBE0-D3(BJ)": 3.29, "r²SCAN-D4": 3.15, "B2GP-PLYP-D3(BJ)": 3.33, "CCSD(T)": 3.33}, {"member": "e⁻ + GeMe3(NHMe) → GeMe2(NHMe) + CH3⁻ (X = NHMe, methylamido)", "ωB97M-V": 3.26, "PBE0-D3(BJ)": 3.27, "r²SCAN-D4": 3.12, "B2GP-PLYP-D3(BJ)": 3.31, "CCSD(T)": 3.3}, {"member": "e⁻ + GeMe3(NHtBu) → GeMe2(NHtBu) + CH3⁻ (X = NHtBu, tert-butylamido)", "ωB97M-V": 3.26, "PBE0-D3(BJ)": 3.26, "r²SCAN-D4": 3.11, "B2GP-PLYP-D3(BJ)": 3.3}, {"member": "e⁻ + GeMe3(NMe2) → GeMe2(NMe2) + CH3⁻ (X = NMe2, dimethylamido)", "ωB97M-V": 3.24, "PBE0-D3(BJ)": 3.24, "r²SCAN-D4": 3.09, "B2GP-PLYP-D3(BJ)": 3.29, "CCSD(T)": 3.28}, {"member": "e⁻ + GeMe3(NEtMe) → GeMe2(NEtMe) + CH3⁻ (X = NEtMe, ethylmethylamido)", "ωB97M-V": 3.24, "PBE0-D3(BJ)": 3.23, "r²SCAN-D4": 3.08, "B2GP-PLYP-D3(BJ)": 3.27}, {"member": "e⁻ + GeMe3(NEt2) → GeMe2(NEt2) + CH3⁻ (X = NEt2, diethylamido)", "ωB97M-V": 3.23, "PBE0-D3(BJ)": 3.23, "r²SCAN-D4": 3.08, "B2GP-PLYP-D3(BJ)": 3.27}, {"member": "e⁻ + GeMe3(NiPr2) → GeMe2(NiPr2) + CH3⁻ (X = NiPr2, diisopropylamido)", "ωB97M-V": 3.23, "PBE0-D3(BJ)": 3.23, "r²SCAN-D4": 3.07, "B2GP-PLYP-D3(BJ)": 3.26}, {"member": "e⁻ + GeMe3(NC4H8) → GeMe2(NC4H8) + CH3⁻ (X = NC4H8, pyrrolidino)", "ωB97M-V": 3.27, "PBE0-D3(BJ)": 3.26, "r²SCAN-D4": 3.12, "B2GP-PLYP-D3(BJ)": 3.31}, {"member": "e⁻ + GeMe3(NSi2H6) → GeMe2(NSi2H6) + CH3⁻ (X = NSi2H6, disilylamido)", "ωB97M-V": 3.37, "PBE0-D3(BJ)": 3.4, "r²SCAN-D4": 3.26, "B2GP-PLYP-D3(BJ)": 3.43, "CCSD(T)": 3.4}, {"member": "e⁻ + GeMe3(OH) → GeMe2(OH) + CH3⁻ (X = OH, hydroxo)", "ωB97M-V": 3.35, "PBE0-D3(BJ)": 3.38, "r²SCAN-D4": 3.25, "B2GP-PLYP-D3(BJ)": 3.41, "CCSD(T)": 3.41}, {"member": "e⁻ + GeMe3(OMe) → GeMe2(OMe) + CH3⁻ (X = OMe, methoxo)", "ωB97M-V": 3.36, "PBE0-D3(BJ)": 3.38, "r²SCAN-D4": 3.25, "B2GP-PLYP-D3(BJ)": 3.42, "CCSD(T)": 3.41}, {"member": "e⁻ + GeMe3(OiPr) → GeMe2(OiPr) + CH3⁻ (X = OiPr, isopropoxo)", "ωB97M-V": 3.36, "PBE0-D3(BJ)": 3.38, "r²SCAN-D4": 3.24, "B2GP-PLYP-D3(BJ)": 3.41}, {"member": "e⁻ + GeMe3(OtBu) → GeMe2(OtBu) + CH3⁻ (X = OtBu, tert-butoxo)", "ωB97M-V": 3.33, "PBE0-D3(BJ)": 3.34, "r²SCAN-D4": 3.2, "B2GP-PLYP-D3(BJ)": 3.38}, {"member": "e⁻ + GeMe3(OCH2CF3) → GeMe2(OCH2CF3) + CH3⁻ (X = OCH2CF3, 2,2,2-trifluoroethoxo)", "ωB97M-V": 3.38, "PBE0-D3(BJ)": 3.41, "r²SCAN-D4": 3.27, "B2GP-PLYP-D3(BJ)": 3.44}, {"member": "e⁻ + GeMe3(OPh) → GeMe2(OPh) + CH3⁻ (X = OPh, phenoxo)", "ωB97M-V": 3.36, "PBE0-D3(BJ)": 3.38, "r²SCAN-D4": 3.24, "B2GP-PLYP-D3(BJ)": 3.42}, {"member": "e⁻ + GeMe3(OSiH3) → GeMe2(OSiH3) + CH3⁻ (X = OSiH3, siloxo)", "ωB97M-V": 3.39, "PBE0-D3(BJ)": 3.42, "r²SCAN-D4": 3.29, "B2GP-PLYP-D3(BJ)": 3.45, "CCSD(T)": 3.44}, {"member": "e⁻ + GeMe3(OSiMe3) → GeMe2(OSiMe3) + CH3⁻ (X = OSiMe3, trimethylsiloxo)", "ωB97M-V": 3.39, "PBE0-D3(BJ)": 3.42, "r²SCAN-D4": 3.28, "B2GP-PLYP-D3(BJ)": 3.45}, {"member": "e⁻ + GeMe3(SMe) → GeMe2(SMe) + CH3⁻ (X = SMe, methanethiolato)", "ωB97M-V": 3.27, "PBE0-D3(BJ)": 3.29, "r²SCAN-D4": 3.15, "B2GP-PLYP-D3(BJ)": 3.33, "CCSD(T)": 3.31}, {"member": "e⁻ + GeMe3(StBu) → GeMe2(StBu) + CH3⁻ (X = StBu, tert-butanethiolato)", "ωB97M-V": 3.25, "PBE0-D3(BJ)": 3.26, "r²SCAN-D4": 3.13, "B2GP-PLYP-D3(BJ)": 3.3}, {"member": "e⁻ + GeMe3(O2CH) → GeMe2(O2CH) + CH3⁻ (X = O2CH, formato)", "ωB97M-V": 3.43, "PBE0-D3(BJ)": 3.47, "r²SCAN-D4": 3.34, "B2GP-PLYP-D3(BJ)": 3.5, "CCSD(T)": 3.49}, {"member": "e⁻ + GeMe3(OAc) → GeMe2(OAc) + CH3⁻ (X = OAc, acetato)", "ωB97M-V": 3.43, "PBE0-D3(BJ)": 3.46, "r²SCAN-D4": 3.33, "B2GP-PLYP-D3(BJ)": 3.5}, {"member": "e⁻ + GeMe3(acac) → GeMe2(acac) + CH3⁻ (X = acac, acetylacetonato)", "ωB97M-V": 2.47, "PBE0-D3(BJ)": 2.39, "r²SCAN-D4": 2.28, "B2GP-PLYP-D3(BJ)": 2.51}, {"member": "e⁻ + GeMe3(Me-amd) → GeMe2(Me-amd) + CH3⁻ (X = Me-amd, N,N'-dimethylacetamidinato)", "ωB97M-V": 3.36, "PBE0-D3(BJ)": 3.37, "r²SCAN-D4": 3.23, "B2GP-PLYP-D3(BJ)": 3.41}, {"member": "e⁻ + GeMe3(dmae) → GeMe2(dmae) + CH3⁻ (X = dmae, 2-dimethylaminoethoxo)", "ωB97M-V": 3.28, "PBE0-D3(BJ)": 3.28, "r²SCAN-D4": 3.13, "B2GP-PLYP-D3(BJ)": 3.32}, {"member": "e⁻ + GeMe3(dmp) → GeMe2(dmp) + CH3⁻ (X = dmp, 3-dimethylaminopropyl)", "ωB97M-V": 3.35, "PBE0-D3(BJ)": 3.35, "r²SCAN-D4": 3.23, "B2GP-PLYP-D3(BJ)": 3.38}], "agreement": {"margin": 0.05, "all methods": {"on_each_member's_sign": {"agree": 44, "disagree": 0}, "on_each_pair's_order": {"agree": 505, "disagree": 0, "too_close_to_tell": 441}}, "PBE0-D3(BJ) against ωB97M-V": {"on_each_member's_sign": {"agree": 44, "disagree": 0}, "on_each_pair's_order": {"agree": 521, "disagree": 0, "too_close_to_tell": 425}, "mean_difference": 0.0166, "mean_absolute_difference_as_percent_of_the_mean_size": 0.6, "mean_absolute_difference_in_changes_between_members_as_percent_of_their_mean_size": 18.1}, "r²SCAN-D4 against ωB97M-V": {"on_each_member's_sign": {"agree": 44, "disagree": 0}, "on_each_pair's_order": {"agree": 520, "disagree": 0, "too_close_to_tell": 426}, "mean_difference": -0.116, "mean_absolute_difference_as_percent_of_the_mean_size": 3.5, "mean_absolute_difference_in_changes_between_members_as_percent_of_their_mean_size": 25.0}, "B2GP-PLYP-D3(BJ) against ωB97M-V": {"on_each_member's_sign": {"agree": 44, "disagree": 0}, "on_each_pair's_order": {"agree": 518, "disagree": 0, "too_close_to_tell": 428}, "mean_difference": 0.0543, "mean_absolute_difference_as_percent_of_the_mean_size": 1.6, "mean_absolute_difference_in_changes_between_members_as_percent_of_their_mean_size": 11.3}, "CCSD(T) against ωB97M-V": {"on_each_member's_sign": {"agree": 21, "disagree": 0}, "on_each_pair's_order": {"agree": 102, "disagree": 0, "too_close_to_tell": 108}, "mean_difference": 0.0476, "mean_absolute_difference_as_percent_of_the_mean_size": 1.4, "mean_absolute_difference_in_changes_between_members_as_percent_of_their_mean_size": 21.7}}}, {"quantity": "the threshold at 0 K of dissociative ionisation, in eV", "methods_and_checks": ["A threshold is the least energy that an electron has to bring for the parts at rest, with no barrier or resonance calculated, and a negative one means that the step gives out energy. Single points in PySCF, in a triple-zeta basis with diffuse functions (quadruple zeta for CCSD(T)), on ωB97X-D3(BJ) structures, with a shared spin–orbit shift and, unless the value is vertical, zero-point energy. A member may never have been made. Each ion has the lowest form that any start reached. Other isomers weren't searched for, and may lie lower. The check that follows covers only the members that are marked as within it. On 16 measured thresholds of dissociative ionisation (of halomethanes, three hydrides and three carbonyls), ωB97M-V is off by a mean of 0.25 eV (2.1%), which passes the limit of 3% that was set beforehand, as do its trends."], "members": [{"member": "e⁻ + GeCpMe3 → GeCpMe2⁺ (rearranged) + CH3 + 2 e⁻ (X = Cp)", "note": "GeCpMe2⁺ has 1 new Ge–C contact at a bonding distance (2.05 Å). So this value isn't comparable with an intact ion's.", "ωB97M-V": 9.14, "PBE0-D3(BJ)": 8.99, "r²SCAN-D4": 8.87, "B2GP-PLYP-D3(BJ)": 9.05}, {"member": "e⁻ + Ge(allyl)Me3 → Ge(allyl)Me2⁺ (rearranged) + CH3 + 2 e⁻ (X = allyl, allyl)", "note": "Ge(allyl)Me2⁺ has 1 new Ge–C contact at a bonding distance (2.23 Å). So this value isn't comparable with an intact ion's.", "ωB97M-V": 9.43, "PBE0-D3(BJ)": 9.33, "r²SCAN-D4": 9.23, "B2GP-PLYP-D3(BJ)": 9.4, "CCSD(T)": 9.53}, {"member": "e⁻ + GeHMe3 → GeHMe2⁺ + CH3 + 2 e⁻ (X = H)", "ωB97M-V": 10.08, "PBE0-D3(BJ)": 10.05, "r²SCAN-D4": 9.98, "B2GP-PLYP-D3(BJ)": 10.06, "CCSD(T)": 10.21}, {"member": "e⁻ + GeMe4 → GeMe3⁺ + CH3 + 2 e⁻ (X = Me)", "ωB97M-V": 9.68, "PBE0-D3(BJ)": 9.61, "r²SCAN-D4": 9.53, "B2GP-PLYP-D3(BJ)": 9.65, "CCSD(T)": 9.81}, {"member": "e⁻ + GeMe3Et → GeMe2Et⁺ + CH3 + 2 e⁻ (X = Et)", "ωB97M-V": 9.59, "PBE0-D3(BJ)": 9.52, "r²SCAN-D4": 9.44, "B2GP-PLYP-D3(BJ)": 9.56, "CCSD(T)": 9.72}, {"member": "e⁻ + GeMe3(iPr) → GeMe2(iPr)⁺ + CH3 + 2 e⁻ (X = iPr, isopropyl)", "ωB97M-V": 9.58, "PBE0-D3(BJ)": 9.49, "r²SCAN-D4": 9.41, "B2GP-PLYP-D3(BJ)": 9.54, "CCSD(T)": 9.7}, {"member": "e⁻ + GeMe3(tBu) → GeMe2(tBu)⁺ + CH3 + 2 e⁻ (X = tBu, tert-butyl)", "ωB97M-V": 9.53, "PBE0-D3(BJ)": 9.43, "r²SCAN-D4": 9.34, "B2GP-PLYP-D3(BJ)": 9.48}, {"member": "e⁻ + GeMe3(CH2tBu) → GeMe2(CH2tBu)⁺ + CH3 + 2 e⁻ (X = CH2tBu, neopentyl)", "ωB97M-V": 9.37, "PBE0-D3(BJ)": 9.28, "r²SCAN-D4": 9.19, "B2GP-PLYP-D3(BJ)": 9.34}, {"member": "e⁻ + GeMe3(CH2Ph) → GeMe2(CH2Ph)⁺ + CH3 + 2 e⁻ (X = CH2Ph, benzyl)", "ωB97M-V": 9.37, "PBE0-D3(BJ)": 9.28, "r²SCAN-D4": 9.17, "B2GP-PLYP-D3(BJ)": 9.32}, {"member": "e⁻ + GeMe3(CF3) → GeMe2(CF3)⁺ + CH3 + 2 e⁻ (X = CF3, trifluoromethyl)", "ωB97M-V": 10.7, "PBE0-D3(BJ)": 10.59, "r²SCAN-D4": 10.5, "B2GP-PLYP-D3(BJ)": 10.68}, {"member": "e⁻ + GeMe3(vinyl) → GeMe2(vinyl)⁺ + CH3 + 2 e⁻ (X = vinyl, vinyl)", "ωB97M-V": 9.56, "PBE0-D3(BJ)": 9.48, "r²SCAN-D4": 9.39, "B2GP-PLYP-D3(BJ)": 9.5, "CCSD(T)": 9.68}, {"member": "e⁻ + GeMe3(SiH3) → GeMe2(SiH3)⁺ + CH3 + 2 e⁻ (X = SiH3, silyl)", "ωB97M-V": 9.74, "PBE0-D3(BJ)": 9.71, "r²SCAN-D4": 9.62, "B2GP-PLYP-D3(BJ)": 9.71, "CCSD(T)": 9.87}, {"member": "e⁻ + GeMe3(SiMe3) → GeMe2(SiMe3)⁺ + CH3 + 2 e⁻ (X = SiMe3, trimethylsilyl)", "ωB97M-V": 9.25, "PBE0-D3(BJ)": 9.2, "r²SCAN-D4": 9.11, "B2GP-PLYP-D3(BJ)": 9.24}, {"member": "e⁻ + GeMe3(SiCl3) → GeMe2(SiCl3)⁺ + CH3 + 2 e⁻ (X = SiCl3, trichlorosilyl)", "ωB97M-V": 10.17, "PBE0-D3(BJ)": 10.12, "r²SCAN-D4": 10.0, "B2GP-PLYP-D3(BJ)": 10.14}, {"member": "e⁻ + GeMe3F → GeMe2F⁺ + CH3 + 2 e⁻ (X = F)", "ωB97M-V": 10.46, "PBE0-D3(BJ)": 10.4, "r²SCAN-D4": 10.3, "B2GP-PLYP-D3(BJ)": 10.43, "CCSD(T)": 10.58}, {"member": "e⁻ + GeMe3Cl → GeMe2Cl⁺ + CH3 + 2 e⁻ (X = Cl)", "ωB97M-V": 10.3, "PBE0-D3(BJ)": 10.23, "r²SCAN-D4": 10.13, "B2GP-PLYP-D3(BJ)": 10.26, "CCSD(T)": 10.41}, {"member": "e⁻ + GeMe3Br → GeMe2Br⁺ + CH3 + 2 e⁻ (X = Br)", "ωB97M-V": 10.22, "PBE0-D3(BJ)": 10.14, "r²SCAN-D4": 10.04, "B2GP-PLYP-D3(BJ)": 10.17, "CCSD(T)": 10.32}, {"member": "e⁻ + GeMe3I → GeMe2I⁺ + CH3 + 2 e⁻ (X = I)", "ωB97M-V": 10.1, "PBE0-D3(BJ)": 10.01, "r²SCAN-D4": 9.89, "B2GP-PLYP-D3(BJ)": 10.01, "CCSD(T)": 10.16}, {"member": "e⁻ + GeMe3(NCO) → GeMe2(NCO)⁺ + CH3 + 2 e⁻ (X = NCO, isocyanato)", "ωB97M-V": 10.21, "PBE0-D3(BJ)": 10.14, "r²SCAN-D4": 10.03, "B2GP-PLYP-D3(BJ)": 10.18, "CCSD(T)": 10.32}, {"member": "e⁻ + GeMe3(NH2) → GeMe2(NH2)⁺ + CH3 + 2 e⁻ (X = NH2, amido)", "ωB97M-V": 9.24, "PBE0-D3(BJ)": 9.17, "r²SCAN-D4": 9.07, "B2GP-PLYP-D3(BJ)": 9.19, "CCSD(T)": 9.33}, {"member": "e⁻ + GeMe3(NHMe) → GeMe2(NHMe)⁺ + CH3 + 2 e⁻ (X = NHMe, methylamido)", "ωB97M-V": 9.07, "PBE0-D3(BJ)": 8.98, "r²SCAN-D4": 8.86, "B2GP-PLYP-D3(BJ)": 8.98, "CCSD(T)": 9.12}, {"member": "e⁻ + GeMe3(NHtBu) → GeMe2(NHtBu)⁺ + CH3 + 2 e⁻ (X = NHtBu, tert-butylamido)", "ωB97M-V": 8.97, "PBE0-D3(BJ)": 8.85, "r²SCAN-D4": 8.73, "B2GP-PLYP-D3(BJ)": 8.86}, {"member": "e⁻ + GeMe3(NMe2) → GeMe2(NMe2)⁺ + CH3 + 2 e⁻ (X = NMe2, dimethylamido)", "ωB97M-V": 8.98, "PBE0-D3(BJ)": 8.88, "r²SCAN-D4": 8.75, "B2GP-PLYP-D3(BJ)": 8.87, "CCSD(T)": 9.0}, {"member": "e⁻ + GeMe3(NEt2) → GeMe2(NEt2)⁺ + CH3 + 2 e⁻ (X = NEt2, diethylamido)", "ωB97M-V": 8.86, "PBE0-D3(BJ)": 8.74, "r²SCAN-D4": 8.6, "B2GP-PLYP-D3(BJ)": 8.73}, {"member": "e⁻ + GeMe3(NiPr2) → GeMe2(NiPr2)⁺ + CH3 + 2 e⁻ (X = NiPr2, diisopropylamido)", "ωB97M-V": 8.76, "PBE0-D3(BJ)": 8.63, "r²SCAN-D4": 8.49, "B2GP-PLYP-D3(BJ)": 8.61}, {"member": "e⁻ + GeMe3(NC4H8) → GeMe2(NC4H8)⁺ + CH3 + 2 e⁻ (X = NC4H8, pyrrolidino)", "ωB97M-V": 8.88, "PBE0-D3(BJ)": 8.76, "r²SCAN-D4": 8.63, "B2GP-PLYP-D3(BJ)": 8.76}, {"member": "e⁻ + GeMe3(NSi2H6) → GeMe2(NSi2H6)⁺ + CH3 + 2 e⁻ (X = NSi2H6, disilylamido)", "ωB97M-V": 9.5, "PBE0-D3(BJ)": 9.42, "r²SCAN-D4": 9.32, "B2GP-PLYP-D3(BJ)": 9.41, "CCSD(T)": 9.54}, {"member": "e⁻ + GeMe3(OMe) → GeMe2(OMe)⁺ + CH3 + 2 e⁻ (X = OMe, methoxo)", "ωB97M-V": 9.71, "PBE0-D3(BJ)": 9.63, "r²SCAN-D4": 9.51, "B2GP-PLYP-D3(BJ)": 9.63, "CCSD(T)": 9.78}, {"member": "e⁻ + GeMe3(OiPr) → GeMe2(OiPr)⁺ + CH3 + 2 e⁻ (X = OiPr, isopropoxo)", "ωB97M-V": 9.56, "PBE0-D3(BJ)": 9.47, "r²SCAN-D4": 9.35, "B2GP-PLYP-D3(BJ)": 9.48}, {"member": "e⁻ + GeMe3(OtBu) → GeMe2(OtBu)⁺ + CH3 + 2 e⁻ (X = OtBu, tert-butoxo)", "ωB97M-V": 9.47, "PBE0-D3(BJ)": 9.38, "r²SCAN-D4": 9.26, "B2GP-PLYP-D3(BJ)": 9.38}, {"member": "e⁻ + GeMe3(OCH2CF3) → GeMe2(OCH2CF3)⁺ + CH3 + 2 e⁻ (X = OCH2CF3, 2,2,2-trifluoroethoxo)", "ωB97M-V": 9.82, "PBE0-D3(BJ)": 9.79, "r²SCAN-D4": 9.62, "B2GP-PLYP-D3(BJ)": 9.81}, {"member": "e⁻ + GeMe3(OPh) → GeMe2(OPh)⁺ + CH3 + 2 e⁻ (X = OPh, phenoxo)", "ωB97M-V": 9.79, "PBE0-D3(BJ)": 9.72, "r²SCAN-D4": 9.59, "B2GP-PLYP-D3(BJ)": 9.73}, {"member": "e⁻ + GeMe3(OSiH3) → GeMe2(OSiH3)⁺ + CH3 + 2 e⁻ (X = OSiH3, siloxo)", "ωB97M-V": 9.89, "PBE0-D3(BJ)": 9.82, "r²SCAN-D4": 9.74, "B2GP-PLYP-D3(BJ)": 9.83, "CCSD(T)": 9.97}, {"member": "e⁻ + GeMe3(OSiMe3) → GeMe2(OSiMe3)⁺ + CH3 + 2 e⁻ (X = OSiMe3, trimethylsiloxo)", "ωB97M-V": 9.6, "PBE0-D3(BJ)": 9.5, "r²SCAN-D4": 9.4, "B2GP-PLYP-D3(BJ)": 9.54}, {"member": "e⁻ + GeMe3(SMe) → GeMe2(SMe)⁺ + CH3 + 2 e⁻ (X = SMe, methanethiolato)", "ωB97M-V": 9.48, "PBE0-D3(BJ)": 9.38, "r²SCAN-D4": 9.25, "B2GP-PLYP-D3(BJ)": 9.41, "CCSD(T)": 9.56}, {"member": "e⁻ + GeMe3(StBu) → GeMe2(StBu)⁺ + CH3 + 2 e⁻ (X = StBu, tert-butanethiolato)", "ωB97M-V": 9.29, "PBE0-D3(BJ)": 9.16, "r²SCAN-D4": 9.03, "B2GP-PLYP-D3(BJ)": 9.19}, {"member": "e⁻ + GeMe3(O2CH) → GeMe2(O2CH)⁺ (rearranged) + CH3 + 2 e⁻ (X = O2CH, formato)", "note": "GeMe2(O2CH)⁺ has 1 new Ge–O contact at a bonding distance (1.93 Å). So this value isn't comparable with an intact ion's.", "ωB97M-V": 9.5, "PBE0-D3(BJ)": 9.44, "r²SCAN-D4": 9.33, "B2GP-PLYP-D3(BJ)": 9.5, "CCSD(T)": 9.58}, {"member": "e⁻ + GeMe3(OAc) → GeMe2(OAc)⁺ (rearranged) + CH3 + 2 e⁻ (X = OAc, acetato)", "note": "GeMe2(OAc)⁺ has 1 new Ge–O contact at a bonding distance (1.91 Å). So this value isn't comparable with an intact ion's.", "ωB97M-V": 9.12, "PBE0-D3(BJ)": 9.04, "r²SCAN-D4": 8.92, "B2GP-PLYP-D3(BJ)": 9.11}, {"member": "e⁻ + GeMe3(acac) → GeMe2(acac)⁺ + CH3 + 2 e⁻ (X = acac, acetylacetonato)", "ωB97M-V": 7.59, "PBE0-D3(BJ)": 7.45, "r²SCAN-D4": 7.33, "B2GP-PLYP-D3(BJ)": 7.49}, {"member": "e⁻ + GeMe3(Me-amd) → GeMe2(Me-amd)⁺ (rearranged) + CH3 + 2 e⁻ (X = Me-amd, N,N'-dimethylacetamidinato)", "note": "GeMe2(Me-amd)⁺ has 1 new Ge–N contact at a bonding distance (1.91 Å). So this value isn't comparable with an intact ion's.", "ωB97M-V": 7.69, "PBE0-D3(BJ)": 7.56, "r²SCAN-D4": 7.49, "B2GP-PLYP-D3(BJ)": 7.6}, {"member": "e⁻ + GeMe3(dmae) → GeMe2(dmae)⁺ (rearranged) + CH3 + 2 e⁻ (X = dmae, 2-dimethylaminoethoxo)", "note": "GeMe2(dmae)⁺ has 1 new Ge–N contact at a bonding distance (2.01 Å). So this value isn't comparable with an intact ion's.", "ωB97M-V": 7.78, "PBE0-D3(BJ)": 7.69, "r²SCAN-D4": 7.59, "B2GP-PLYP-D3(BJ)": 7.64}, {"member": "e⁻ + GeMe3(dmp) → GeMe2(dmp)⁺ (rearranged) + CH3 + 2 e⁻ (X = dmp, 3-dimethylaminopropyl)", "note": "GeMe2(dmp)⁺ has 1 new Ge–N contact at a bonding distance (2.02 Å). So this value isn't comparable with an intact ion's.", "ωB97M-V": 7.44, "PBE0-D3(BJ)": 7.37, "r²SCAN-D4": 7.27, "B2GP-PLYP-D3(BJ)": 7.31}], "agreement": {"margin": 0.05, "all methods": {"on_each_member's_sign": {"agree": 42, "disagree": 0}, "on_each_pair's_order": {"agree": 804, "disagree": 0, "too_close_to_tell": 57}}, "PBE0-D3(BJ) against ωB97M-V": {"on_each_member's_sign": {"agree": 42, "disagree": 0}, "on_each_pair's_order": {"agree": 812, "disagree": 0, "too_close_to_tell": 49}, "mean_difference": -0.0867, "mean_absolute_difference_as_percent_of_the_mean_size": 0.9, "mean_absolute_difference_in_changes_between_members_as_percent_of_their_mean_size": 4.1}, "r²SCAN-D4 against ωB97M-V": {"on_each_member's_sign": {"agree": 42, "disagree": 0}, "on_each_pair's_order": {"agree": 814, "disagree": 0, "too_close_to_tell": 47}, "mean_difference": -0.195, "mean_absolute_difference_as_percent_of_the_mean_size": 2.1, "mean_absolute_difference_in_changes_between_members_as_percent_of_their_mean_size": 5.6}, "B2GP-PLYP-D3(BJ) against ωB97M-V": {"on_each_member's_sign": {"agree": 42, "disagree": 0}, "on_each_pair's_order": {"agree": 813, "disagree": 0, "too_close_to_tell": 48}, "mean_difference": -0.064, "mean_absolute_difference_as_percent_of_the_mean_size": 0.7, "mean_absolute_difference_in_changes_between_members_as_percent_of_their_mean_size": 5.8}, "CCSD(T) against ωB97M-V": {"on_each_member's_sign": {"agree": 20, "disagree": 0}, "on_each_pair's_order": {"agree": 177, "disagree": 0, "too_close_to_tell": 13}, "mean_difference": 0.0935, "mean_absolute_difference_as_percent_of_the_mean_size": 1.0, "mean_absolute_difference_in_changes_between_members_as_percent_of_their_mean_size": 7.9}}}, {"quantity": "the threshold at 0 K of dissociative attachment, with the electron on what remains, in eV", "methods_and_checks": ["A threshold is the least energy that an electron has to bring for the parts at rest, with no barrier or resonance calculated, and a negative one means that the step gives out energy. Single points in PySCF, in a triple-zeta basis with diffuse functions (quadruple zeta for CCSD(T)), on ωB97X-D3(BJ) structures, with a shared spin–orbit shift and, unless the value is vertical, zero-point energy. A member may never have been made. Each ion has the lowest form that any start reached. Other isomers weren't searched for, and may lie lower. Thresholds of attachment aren't checked against measurements."], "members": [{"member": "e⁻ + GeCpMe3 → GeCpMe2⁻ + CH3 (X = Cp)", "ωB97M-V": 1.64, "PBE0-D3(BJ)": 1.65, "r²SCAN-D4": 1.43, "B2GP-PLYP-D3(BJ)": 1.64}, {"member": "e⁻ + Ge(allyl)Me3 → Ge(allyl)Me2⁻ + CH3 (X = allyl, allyl)", "ωB97M-V": 1.98, "PBE0-D3(BJ)": 1.97, "r²SCAN-D4": 1.73, "B2GP-PLYP-D3(BJ)": 1.99, "CCSD(T)": 1.99}, {"member": "e⁻ + GeHMe3 → GeHMe2⁻ + CH3 (X = H)", "ωB97M-V": 2.12, "PBE0-D3(BJ)": 2.14, "r²SCAN-D4": 1.94, "B2GP-PLYP-D3(BJ)": 2.16, "CCSD(T)": 2.15}, {"member": "e⁻ + GeMe4 → GeMe3⁻ + CH3 (X = Me)", "ωB97M-V": 2.22, "PBE0-D3(BJ)": 2.24, "r²SCAN-D4": 2.04, "B2GP-PLYP-D3(BJ)": 2.24, "CCSD(T)": 2.22}, {"member": "e⁻ + GeMe3Et → GeMe2Et⁻ + CH3 (X = Et)", "ωB97M-V": 2.18, "PBE0-D3(BJ)": 2.2, "r²SCAN-D4": 1.99, "B2GP-PLYP-D3(BJ)": 2.2, "CCSD(T)": 2.18}, {"member": "e⁻ + GeMe3(iPr) → GeMe2(iPr)⁻ + CH3 (X = iPr, isopropyl)", "ωB97M-V": 2.12, "PBE0-D3(BJ)": 2.14, "r²SCAN-D4": 1.92, "B2GP-PLYP-D3(BJ)": 2.13, "CCSD(T)": 2.11}, {"member": "e⁻ + GeMe3(tBu) → GeMe2(tBu)⁻ + CH3 (X = tBu, tert-butyl)", "ωB97M-V": 2.1, "PBE0-D3(BJ)": 2.12, "r²SCAN-D4": 1.9, "B2GP-PLYP-D3(BJ)": 2.12}, {"member": "e⁻ + GeMe3(CH2tBu) → GeMe2(CH2tBu)⁻ + CH3 (X = CH2tBu, neopentyl)", "ωB97M-V": 2.05, "PBE0-D3(BJ)": 2.07, "r²SCAN-D4": 1.85, "B2GP-PLYP-D3(BJ)": 2.07}, {"member": "e⁻ + GeMe3(CH2Ph) → GeMe2(CH2Ph)⁻ + CH3 (X = CH2Ph, benzyl)", "ωB97M-V": 1.91, "PBE0-D3(BJ)": 1.89, "r²SCAN-D4": 1.64, "B2GP-PLYP-D3(BJ)": 1.9}, {"member": "e⁻ + GeMe3(CF3) → GeMe2(CF3)⁻ + CH3 (X = CF3, trifluoromethyl)", "ωB97M-V": 1.4, "PBE0-D3(BJ)": 1.47, "r²SCAN-D4": 1.26, "B2GP-PLYP-D3(BJ)": 1.44}, {"member": "e⁻ + GeMe3(vinyl) → GeMe2(vinyl)⁻ + CH3 (X = vinyl, vinyl)", "ωB97M-V": 2.04, "PBE0-D3(BJ)": 2.04, "r²SCAN-D4": 1.81, "B2GP-PLYP-D3(BJ)": 2.05, "CCSD(T)": 2.04}, {"member": "e⁻ + GeMe3(SiH3) → GeMe2(SiH3)⁻ + CH3 (X = SiH3, silyl)", "ωB97M-V": 1.64, "PBE0-D3(BJ)": 1.66, "r²SCAN-D4": 1.46, "B2GP-PLYP-D3(BJ)": 1.69, "CCSD(T)": 1.67}, {"member": "e⁻ + GeMe3(SiMe3) → GeMe2(SiMe3)⁻ + CH3 (X = SiMe3, trimethylsilyl)", "ωB97M-V": 1.91, "PBE0-D3(BJ)": 1.94, "r²SCAN-D4": 1.74, "B2GP-PLYP-D3(BJ)": 1.93}, {"member": "e⁻ + GeMe3(SiCl3) → GeMe2(SiCl3)⁻ + CH3 (X = SiCl3, trichlorosilyl)", "ωB97M-V": 0.92, "PBE0-D3(BJ)": 0.96, "r²SCAN-D4": 0.77, "B2GP-PLYP-D3(BJ)": 0.97}, {"member": "e⁻ + GeMe3F → GeMe2F⁻ + CH3 (X = F)", "ωB97M-V": 1.7, "PBE0-D3(BJ)": 1.74, "r²SCAN-D4": 1.56, "B2GP-PLYP-D3(BJ)": 1.74, "CCSD(T)": 1.75}, {"member": "e⁻ + GeMe3Cl → GeMe2Cl⁻ + CH3 (X = Cl)", "ωB97M-V": 1.36, "PBE0-D3(BJ)": 1.41, "r²SCAN-D4": 1.22, "B2GP-PLYP-D3(BJ)": 1.4, "CCSD(T)": 1.41}, {"member": "e⁻ + GeMe3Br → GeMe2Br⁻ + CH3 (X = Br)", "ωB97M-V": 1.24, "PBE0-D3(BJ)": 1.29, "r²SCAN-D4": 1.1, "B2GP-PLYP-D3(BJ)": 1.27, "CCSD(T)": 1.27}, {"member": "e⁻ + GeMe3I → GeMe2I⁻ + CH3 (X = I)", "ωB97M-V": 1.08, "PBE0-D3(BJ)": 1.13, "r²SCAN-D4": 0.94, "B2GP-PLYP-D3(BJ)": 1.12, "CCSD(T)": 1.11}, {"member": "e⁻ + GeMe3(NCO) → GeMe2(NCO)⁻ + CH3 (X = NCO, isocyanato)", "ωB97M-V": 1.31, "PBE0-D3(BJ)": 1.36, "r²SCAN-D4": 1.17, "B2GP-PLYP-D3(BJ)": 1.33, "CCSD(T)": 1.33}, {"member": "e⁻ + GeMe3(NH2) → GeMe2(NH2)⁻ + CH3 (X = NH2, amido)", "ωB97M-V": 2.09, "PBE0-D3(BJ)": 2.12, "r²SCAN-D4": 1.91, "B2GP-PLYP-D3(BJ)": 2.11, "CCSD(T)": 2.1}, {"member": "e⁻ + GeMe3(NHMe) → GeMe2(NHMe)⁻ + CH3 (X = NHMe, methylamido)", "ωB97M-V": 2.04, "PBE0-D3(BJ)": 2.07, "r²SCAN-D4": 1.85, "B2GP-PLYP-D3(BJ)": 2.07, "CCSD(T)": 2.05}, {"member": "e⁻ + GeMe3(NHtBu) → GeMe2(NHtBu)⁻ + CH3 (X = NHtBu, tert-butylamido)", "ωB97M-V": 1.97, "PBE0-D3(BJ)": 1.99, "r²SCAN-D4": 1.76, "B2GP-PLYP-D3(BJ)": 1.98}, {"member": "e⁻ + GeMe3(NMe2) → GeMe2(NMe2)⁻ + CH3 (X = NMe2, dimethylamido)", "ωB97M-V": 1.97, "PBE0-D3(BJ)": 2.0, "r²SCAN-D4": 1.78, "B2GP-PLYP-D3(BJ)": 2.0, "CCSD(T)": 2.0}, {"member": "e⁻ + GeMe3(NEt2) → GeMe2(NEt2)⁻ + CH3 (X = NEt2, diethylamido)", "ωB97M-V": 1.94, "PBE0-D3(BJ)": 1.96, "r²SCAN-D4": 1.74, "B2GP-PLYP-D3(BJ)": 1.96}, {"member": "e⁻ + GeMe3(NiPr2) → GeMe2(NiPr2)⁻ + CH3 (X = NiPr2, diisopropylamido)", "ωB97M-V": 1.88, "PBE0-D3(BJ)": 1.9, "r²SCAN-D4": 1.67, "B2GP-PLYP-D3(BJ)": 1.9}, {"member": "e⁻ + GeMe3(NC4H8) → GeMe2(NC4H8)⁻ + CH3 (X = NC4H8, pyrrolidino)", "ωB97M-V": 1.94, "PBE0-D3(BJ)": 1.96, "r²SCAN-D4": 1.72, "B2GP-PLYP-D3(BJ)": 1.95}, {"member": "e⁻ + GeMe3(NSi2H6) → GeMe2(NSi2H6)⁻ + CH3 (X = NSi2H6, disilylamido)", "ωB97M-V": 1.47, "PBE0-D3(BJ)": 1.51, "r²SCAN-D4": 1.28, "B2GP-PLYP-D3(BJ)": 1.53, "CCSD(T)": 1.5}, {"member": "e⁻ + GeMe3(OMe) → GeMe2(OMe)⁻ + CH3 (X = OMe, methoxo)", "ωB97M-V": 1.85, "PBE0-D3(BJ)": 1.88, "r²SCAN-D4": 1.67, "B2GP-PLYP-D3(BJ)": 1.89, "CCSD(T)": 1.89}, {"member": "e⁻ + GeMe3(OiPr) → GeMe2(OiPr)⁻ + CH3 (X = OiPr, isopropoxo)", "ωB97M-V": 1.8, "PBE0-D3(BJ)": 1.83, "r²SCAN-D4": 1.62, "B2GP-PLYP-D3(BJ)": 1.83}, {"member": "e⁻ + GeMe3(OtBu) → GeMe2(OtBu)⁻ + CH3 (X = OtBu, tert-butoxo)", "ωB97M-V": 1.78, "PBE0-D3(BJ)": 1.8, "r²SCAN-D4": 1.58, "B2GP-PLYP-D3(BJ)": 1.81}, {"member": "e⁻ + GeMe3(OCH2CF3) → GeMe2(OCH2CF3)⁻ + CH3 (X = OCH2CF3, 2,2,2-trifluoroethoxo)", "ωB97M-V": 1.47, "PBE0-D3(BJ)": 1.49, "r²SCAN-D4": 1.29, "B2GP-PLYP-D3(BJ)": 1.49}, {"member": "e⁻ + GeMe3(OPh) → GeMe2(OPh)⁻ + CH3 (X = OPh, phenoxo)", "ωB97M-V": 1.4, "PBE0-D3(BJ)": 1.4, "r²SCAN-D4": 1.17, "B2GP-PLYP-D3(BJ)": 1.42}, {"member": "e⁻ + GeMe3(OSiH3) → GeMe2(OSiH3)⁻ + CH3 (X = OSiH3, siloxo)", "ωB97M-V": 1.59, "PBE0-D3(BJ)": 1.62, "r²SCAN-D4": 1.41, "B2GP-PLYP-D3(BJ)": 1.63, "CCSD(T)": 1.62}, {"member": "e⁻ + GeMe3(OSiMe3) → GeMe2(OSiMe3)⁻ + CH3 (X = OSiMe3, trimethylsiloxo)", "ωB97M-V": 1.71, "PBE0-D3(BJ)": 1.76, "r²SCAN-D4": 1.54, "B2GP-PLYP-D3(BJ)": 1.74}, {"member": "e⁻ + GeMe3(SMe) → GeMe2(SMe)⁻ + CH3 (X = SMe, methanethiolato)", "ωB97M-V": 1.6, "PBE0-D3(BJ)": 1.63, "r²SCAN-D4": 1.43, "B2GP-PLYP-D3(BJ)": 1.63, "CCSD(T)": 1.61}, {"member": "e⁻ + GeMe3(StBu) → GeMe2(StBu)⁻ + CH3 (X = StBu, tert-butanethiolato)", "ωB97M-V": 1.47, "PBE0-D3(BJ)": 1.49, "r²SCAN-D4": 1.29, "B2GP-PLYP-D3(BJ)": 1.49}, {"member": "e⁻ + GeMe3(O2CH) → GeMe2(O2CH)⁻ + CH3 (X = O2CH, formato)", "ωB97M-V": 1.37, "PBE0-D3(BJ)": 1.38, "r²SCAN-D4": 1.2, "B2GP-PLYP-D3(BJ)": 1.4, "CCSD(T)": 1.42}, {"member": "e⁻ + GeMe3(OAc) → GeMe2(OAc)⁻ + CH3 (X = OAc, acetato)", "ωB97M-V": 1.54, "PBE0-D3(BJ)": 1.55, "r²SCAN-D4": 1.37, "B2GP-PLYP-D3(BJ)": 1.57}, {"member": "e⁻ + GeMe3(acac) → GeMe2(acac)⁻ (rearranged) + CH3 (X = acac, acetylacetonato)", "note": "GeMe2(acac)⁻ has 1 stretched or broken Ge–O bond (5.62 Å). So this value isn't comparable with an intact ion's.", "ωB97M-V": 1.15, "PBE0-D3(BJ)": 1.13, "r²SCAN-D4": 0.92, "B2GP-PLYP-D3(BJ)": 1.17}, {"member": "e⁻ + GeMe3(Me-amd) → GeMe2(Me-amd)⁻ + CH3 (X = Me-amd, N,N'-dimethylacetamidinato)", "ωB97M-V": 1.69, "PBE0-D3(BJ)": 1.69, "r²SCAN-D4": 1.47, "B2GP-PLYP-D3(BJ)": 1.7}, {"member": "e⁻ + GeMe3(dmae) → GeMe2(dmae)⁻ + CH3 (X = dmae, 2-dimethylaminoethoxo)", "ωB97M-V": 1.8, "PBE0-D3(BJ)": 1.81, "r²SCAN-D4": 1.59, "B2GP-PLYP-D3(BJ)": 1.83}, {"member": "e⁻ + GeMe3(dmp) → GeMe2(dmp)⁻ + CH3 (X = dmp, 3-dimethylaminopropyl)", "ωB97M-V": 2.13, "PBE0-D3(BJ)": 2.14, "r²SCAN-D4": 1.91, "B2GP-PLYP-D3(BJ)": 2.14}], "agreement": {"margin": 0.05, "all methods": {"on_each_member's_sign": {"agree": 42, "disagree": 0}, "on_each_pair's_order": {"agree": 767, "disagree": 0, "too_close_to_tell": 94}}, "PBE0-D3(BJ) against ωB97M-V": {"on_each_member's_sign": {"agree": 42, "disagree": 0}, "on_each_pair's_order": {"agree": 782, "disagree": 0, "too_close_to_tell": 79}, "mean_difference": 0.0229, "mean_absolute_difference_as_percent_of_the_mean_size": 1.5, "mean_absolute_difference_in_changes_between_members_as_percent_of_their_mean_size": 5.5}, "r²SCAN-D4 against ωB97M-V": {"on_each_member's_sign": {"agree": 42, "disagree": 0}, "on_each_pair's_order": {"agree": 773, "disagree": 0, "too_close_to_tell": 88}, "mean_difference": -0.189, "mean_absolute_difference_as_percent_of_the_mean_size": 10.9, "mean_absolute_difference_in_changes_between_members_as_percent_of_their_mean_size": 9.2}, "B2GP-PLYP-D3(BJ) against ωB97M-V": {"on_each_member's_sign": {"agree": 42, "disagree": 0}, "on_each_pair's_order": {"agree": 784, "disagree": 0, "too_close_to_tell": 77}, "mean_difference": 0.0252, "mean_absolute_difference_as_percent_of_the_mean_size": 1.5, "mean_absolute_difference_in_changes_between_members_as_percent_of_their_mean_size": 4.1}, "CCSD(T) against ωB97M-V": {"on_each_member's_sign": {"agree": 20, "disagree": 0}, "on_each_pair's_order": {"agree": 173, "disagree": 0, "too_close_to_tell": 17}, "mean_difference": 0.0225, "mean_absolute_difference_as_percent_of_the_mean_size": 1.3, "mean_absolute_difference_in_changes_between_members_as_percent_of_their_mean_size": 5.0}}}]}